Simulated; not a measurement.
{"formula": "MgCoSn4", "space_group": "P4/mmm", "property": "magnetic ground state among collinear orders", "method": {"name": "r²SCAN", "program": "dft", "known_error": "On metals of V to Ni other than oxides and halides in our tests, it told rightly whether a magnet has a net moment or is an antiferromagnet in 82 of 96, made strong magnets' net moments 14% too large on average, and gave moments to 13 of 22 that have no magnetic order. Its competing phases and elements may have used any of our builds. Put on one zero, their energies agreed within 0.13 meV per atom in nine of ten, but about one magnetic run in fifty ended in another state."}, "notes": ["The moments are spins alone, and a site's is that within a sphere whose radius is about 0.4 of its atom's shortest bond.", "r²SCAN puts the magnetic metals Cr, Fe and Co too low in energy beside many of their compounds, so one that has been made can seem unstable, most of all where that element is among its competing phases. r²SCAN puts grey tin, the reference for Sn, about 0.1 eV per atom too far below white tin, the metal (against the real difference in Mehl et al., arXiv:2010.07168). So a metal's formation energy can be about 0.1 eV too high for each Sn atom, as our fit to measured intermetallics also finds, with a wide scatter. That changes its energy above the hull only where elemental Sn is a competing phase.", "Plain r²SCAN's moments in the antiferromagnetic metals that we tested were about right where the measured ones are large, but 1 to 2 μB too high where those are about 2 μB or less. Plain r²SCAN also gives moments, small or large, to many metals that have no magnetic order."], "caution": "Some of these results are doubtful; see the notes after them.", "values": {"magnetic_order": "antiferromagnetic", "kind_of_order_is_decided_in_this_method": false, "net_moment_μB_per_formula_unit": 0.0, "site_moments_μB": {"Co": [0.59, -0.59]}, "list_of_orders": [{"order": "the ground state's order (spins opposed in all of the Co–Co pairs at 4.39 Å)", "energy_meV_per_magnetic_atom": -0.1}, {"order": "no moments", "energy_meV_per_magnetic_atom": 0}]}, "structure": {"cell": {"a": 4.398, "c": 7.382}, "sites": [["Mg", "1a", 0, 0, 0], ["Co", "1d", 0.5, 0.5, 0.5], ["Sn", "4i", 0, 0.5, 0.2928]], "relaxed_in": "r²SCAN", "starting_structure": "a calculated one from the Open Quantum Materials Database"}, "ground_state": {"method": "r²SCAN", "program": "dft", "energy_above_hull_meV_per_atom": 121}, "notes_on_the_results": {"notes": ["By their coarse meshes of k-points, the list's energies can be several meV off.", "The magnetic order is undecided, since the lowest states are too close to rank with confidence. The values are for one of them. Spins are opposed in all of the Co–Co pairs at 4.40 Å and in none at 6.22 Å. The spins form alternating (111) layers, 2.9 Å apart. Only some starts reach its moments, and DFT often gives such a metal moments that the real one lacks, so this one's may not be real.", "This is the lowest state found from nine collinear starts. The list's distances and energies, per Co, are from rougher runs with fewer k-points, on the structure relaxed from parallel spins. With the two compared states relaxed and with the full k-points, this state lies 2.5 meV per Co below the state without moments.", "Its bands and formation energy have no values with spin–orbit coupling, since the further runs for that didn't find the crystal's magnetic state again."]}}